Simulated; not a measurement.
{"material": "amorphous SiO₂/largely crystalline HfO₂ with an oxide layer of 50% Ca and 50% Mg, at 10.9×10¹⁴ cations/cm²", "family": "thinner and thicker dipole layers between amorphous silica and largely crystalline hafnia", "design": {"dopant": "Ca", "codopant": "Mg", "share": 50, "cations": 12}, "added_cations_1e14_per_cm2": {"Ca": 5.44, "Mg": 5.44}, "method": "Learned potentials made this structure. NEP89 quenched the two films, and PET-MAD relaxed them, and then, with every mass set to 25 u, melted the middle of the stack at 5000 K, held it at 3200 K for 4.5 ps, cooled it to 1400 K in 9 ps and then to 100 K, and relaxed it. r²SCAN in our DFT code at 500 eV (PAW, Γ point, dipole correction) then relaxed it for up to 12 steps, towards 0.12 eV/Å. Atoms tagged 0 stayed where the potentials put them, and those tagged 2 moved as one body. The undoped stacks' and crystalline oxides' values were calculated beforehand in our DFT code, with the same PAW files. A threshold shift is the vacuum step of a blank, which is the same stack with a layer of HfO₂, less this stack's. The blank's layer has as many cations as this one. What HSE06 adds to the blank is taken from a blank with eight. No cell was tested for whether bonds still join the silica to the hafnia.", "check_against_measurements": {"summary": "At these doses this method failed its check, on La, Al and Y. With 4 cations their shifts from the blank were 0.165 V off (root mean square), where predicting no shift gives 0.166, and with 12 they were 0.37 V off, against 0.29. From the stack with no layer, which wasn't the check's zero, they were 0.05 and 0.20 V off. At both doses the three came out in the measured order, and differences between them were 0.04 and 0.31 V off, against 0.26 and 0.47 for predicting none. The measured values were interpolated or scaled from other doses. The other elements, and the gap, thickness and energy, are unchecked.", "properties": {}}, "limits": "There is no silicon channel, gate metal or fixed charge, and the layer was put at the interface by hand. The potentials have no explicit long-range electrostatics. PET-MAD's energies favour large dipoles more than r²SCAN's do, so it probably exaggerates differences between layers. The slab's free faces can set its gap. The melt's height is fixed by an assumed volume for each oxide, which the added thickness mostly repeats.", "zero_of_the_shifts": "The blank only adds HfO₂ to HfO₂, which should shift nothing, yet its vacuum step lies 0.41 ± 0.05 V from that of the stack with no layer, for an unknown cause. So the zero of these shifts is unsure by about that much, and those from the blank were mostly more negative than the measured ones.", "cells": 127, "threshold_shift_V": {"mean": -1.0, "standard_error": 0.08}, "added_thickness_angstrom": {"mean": 2.675, "standard_error": 0.021}, "slab_gap_r2SCAN_plus_HSE06_opening_eV": {"mean": 4.802, "standard_error": 0.04}, "energy_per_cation_from_crystalline_oxide_eV": {"mean": -0.243, "standard_error": 0.02}, "single_cells_shifts_V": [-1.05, -0.8, -1.15, 0.95, -1.59, -1.73, -0.8, -1.87, 0.39, -0.12, 0.32, -0.59, 0.01, 0.02, -1.44, -0.67, -0.98, -1.33, -2.11, -0.49, -1.19, -1.18, -0.31, 0.2, -0.74, -2.94, -1.05, -1.12, -0.92, -1.84, 0.06, -0.49, -1.2, -1.4, -0.12, -0.79, -0.82, 0.27, -2.01, -1.59, -1.71, -0.63, -0.47, -1.83, -2.64, -1.32, 0.51, -1.63, -1.37, -0.89, -0.1, -1.4, -0.57, -0.81, -1.76, -1.07, -1.06, -1.27, -0.89, -1.51, -0.47, -0.53, -2.41, -1.48, -2.18, -0.91, -1.17, -1.7, 0.02, -1.04, -1.11, -1.96, -1.1, -1.56, -0.34, -0.88, -0.68, -2.65, -1.12, -0.74, 0.15, -3.04, -1.81, -1.56, -0.08, 1.16, -1.23, -1.28, -0.28, -0.86, -0.88, -2.2, -0.61, -1.97, -3.12, -1.73, 0.64, -1.27, 1.86, -0.36, -1.84, -1.12, -2.09, -1.33, 0.51, 0.25, -1.29, -1.58, -0.57, -0.27, -1.11, -1.62, -2.95, -0.95, -3.27, 0.41, 0.22, -1.19, -2.28, -0.58, -0.76, 0.08, 0.36, -2.11, -1.06, -0.72, -0.96], "report": "Means over 127 cells, each ± its standard error. Learned potentials melted, quenched and relaxed them, and r²SCAN relaxed their middles further.\nLeft out: 1 because an atom of the melt reached an outer face.\nThreshold shift from the blank: −1.00 ± 0.08 V. Single cells scatter by 0.91 V, with quartiles of −1.57, −1.05 and −0.49 V.\nThat is a dipole of −0.24 ± 0.02 D for each added cation, counted positive where the hafnia's side is positive.\nFrom the stack with no layer, the shift would be −0.58 ± 0.09 V. At this dose that zero came nearer the measurements, on the three elements that were compared.\nFormal ionic charges on the same atoms, with no electronic screening, would give −1.31 ± 0.30 V from the blank.\nIn 4 of the cells, HSE06 at fixed atoms moves the shift by −0.01 ± 0.02 V. That isn't included.\nNo measured shift was compared for Ca.\nMeasured with Mg alone, in other stacks: −0.2 V (Ritzenthaler et al., ICICDT 2015) and −0.5 V (Sato et al., VLSI Symposium 2008), both at unknown doses.\nCa: effective coordination number 4.9, with Ca–O bonds of 2.34 Å. Of its oxygens, 57% also bind Si and 50% Hf. Its depths have a standard deviation of 2.4 Å.\nMg: effective coordination number 4.2, with Mg–O bonds of 2.01 Å. Of its oxygens, 56% also bind Si and 50% Hf. Its depths have a standard deviation of 2.4 Å.\nAgainst the stack with no layer, Si–O–Si bridges change by −4.5 ± 0.2 a cell, and oxygens on just one Si by +9.1 ± 0.4. Against the blank, whose HfO₂ itself opens about two bridges, they change by −2.1 ± 0.2 and +4.2 ± 0.4.\nThickness added to the stack with no layer: +2.67 ± 0.02 Å. The melt was held 2.69 Å taller, by an assumed 24.7 Å³ for each added cation with its oxygen, so this thickness mostly repeats an input.\nGap of the whole slab: 4.80 ± 0.04 eV, against 5.10 in the blank. It is r²SCAN's mean of 3.80 eV, plus the 1.00 eV that HSE06 adds in 4 of the cells.\nIn r²SCAN the highest filled state lies 94% on O, with 23% in the two unmelted outer layers. In r²SCAN the lowest empty state lies 54% on O, 28% on Hf, 10% on Si, with 56% in the two unmelted outer layers. A state's shares are as our DFT code divides it among the atoms, and another division would give other shares.\nEnergy to take in a cation from CaO (space group 225, relaxed in r²SCAN in VASP) and MgO (space group 225, relaxed in r²SCAN in VASP): −0.24 ± 0.02 eV. It includes what the fast quench leaves in the glass.\nThe blank's layer has as many cations as this one. What HSE06 adds to the blank is taken from a blank with eight. No cell was tested for whether bonds still join the silica to the hafnia.\nr²SCAN's root mean square force on the melted atoms was 0.22 eV/Å before it relaxed them. The largest force left in a cell has a median of 0.10 eV/Å, and is at most 1.16.", "run_times": ["melt and quench of 2 cells with the learned potential PET-MAD, 64 runs (168 atoms): 3,122 to 6,261 s each on 4 vCPUs (AMD EPYC, Intel Xeon).", "r²SCAN relaxation in our DFT code, 127 runs (168 atoms): 114 to 1,164 s each on 16 vCPUs (AMD EPYC, Intel Xeon).", "HSE06 single point in our DFT code, 4 runs (168 atoms): 612 to 856 s each on 16 vCPUs (AMD EPYC, Intel Xeon)."]}